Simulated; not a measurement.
{"formula": "Bi6HfO8(PO4)2", "space_group": "C2", "property": "point defect", "of": {"defect": "Hf on Bi's site", "site": ["Bi", "4c", 0.1654, 0.4974, 0.6786]}, "method": {"name": "DD-RSH-CAM supercell at one k-point, with the atoms held where r²SCAN left them after a search in PBEsol, and corrected for its size", "program": "VASP 6.6.1, with our DFT code for the band gap and the permittivities, and pydefect 0.10.1 for the correction"}, "notes": ["Each charge's spin was chosen at a k-point that splits degenerate levels, and in PBEsol unless another came close there, so a higher one may be the true one. Only the nearest neighbours are listed, so longer bonds may be left out.", "The remaining notes are on the crystal's structure and ground state.", "With spin–orbit coupling a gap in r²SCAN is usually too narrow, so it needn't be nearer the real one than the gap without."], "caution": "Some of these results are doubtful; see the notes after them.", "values": {"host_band_gap_eV": 4.97, "stable_charges": [1, 0, -1], "further_charges_may_be_stable": true, "transition_levels": [{"charges": "+1/0", "above_valence_band_eV": 4.55, "below_conduction_band_eV": 0.42}, {"charges": "0/-1", "above_valence_band_eV": 4.66, "below_conduction_band_eV": 0.31}]}, "structure": {"cell": {"a": 15.581, "b": 5.458, "c": 11.429, "beta": 132.78}, "sites": [["Bi", "4c", 0.0089, 0, 0.3503], ["Bi", "4c", 0.1654, 0.4974, 0.6786], ["Bi", "4c", 0.1799, 0.5556, 0.0174], ["Hf", "2a", 0, 0.9827, 0], ["P", "4c", 0.1326, 0.4794, 0.2774], ["O", "2b", 0, 0.2493, 0.5], ["O", "2b", 0, 0.7638, 0.5], ["O", "4c", 0.0507, 0.6972, 0.166], ["O", "4c", 0.0683, 0.2427, 0.172], ["O", "4c", 0.1383, 0.4644, 0.4144], ["O", "4c", 0.1465, 0.7367, 0.8189], ["O", "4c", 0.1474, 0.2304, 0.8142], ["O", "4c", 0.1529, 0.9294, 0.058], ["O", "4c", 0.2486, 0.5017, 0.318]], "relaxed_in": "r²SCAN", "starting_structure": "a guess, made by putting other elements into another crystal's structure, and relaxing or resizing it with learned potentials"}, "ground_state": {"method": "r²SCAN", "program": "our DFT code", "energy_above_hull_meV_per_atom": 0, "magnetic_order": "none"}, "notes_on_the_results": {"notes": ["Charges from +1 to −1 were calculated, in a supercell of 75 atoms whose images lie 11.3 Å apart. There, at one mean-value k-point, away from Γ, VASP relaxed 13 defect structures with PBEsol, and then, with r²SCAN, the best at each charge that the defect held. A relaxation stops, often at its first step in the second functional, once it is predicted to gain under 4 meV more in the first or 8 meV in the second, and that gain is counted. One that runs out of steps may have up to 50 meV left. The size correction (after Kumagai and Oba) uses a static permittivity of 19 to 47 by axis. Of three sites it is on the one that is lowest at a charge of +1, by 0.19 and 1.03 eV in PBEsol. Its other charges were started only there, and on another site its levels may differ.", "VASP then ran DD-RSH-CAM on three of the defect's structures and on the perfect cell, with the atoms held. Those are the states that were stable in r²SCAN or might become so, with any other spin that lay lowest in PBEsol but that neither of the two could hold, and the hybrid hasn't tested any other charge. The valence-band top is the perfect cell's highest level, moved by r²SCAN's step from its k-point to the true top, and the gap of 5.0 eV is DD-RSH-CAM's by our DFT code. These values leave out spin–orbit coupling, which narrows the ground state's gap by 0.35 eV. DD-RSH-CAM's share of exact exchange falls from 100% at short range to 22% at long range, which is the inverse of the crystal's electronic permittivity, and is half way between at 0.4 Å. Where a band edge is made of d levels whose shell isn't full, DD-RSH-CAM's gap can be far too wide: by 1 to 3 eV in the monoxides from MnO to NiO (Liu et al., 2020, J. Phys.: Condens. Matter 32, 015502). In our tests it is 0.7 eV too wide in TiO₂, whose shell is empty, and in LiCoO₂, whose cobalt has no moment, it is 6.5 eV where HSE06 gives 4.2.", "As the Fermi level rises through the gap, the defect's charge goes from +1 to 0, then −1. (+1/0) lies 4.55 eV above the valence-band top and 0.42 eV below the conduction-band bottom. (0/−1) lies 4.66 eV above the valence-band top and 0.31 eV below the conduction-band bottom.", "Counting from the valence-band top, the study from r²SCAN's energies, in HSE06's gap of 4.1 eV, has (+1/0) at 3.76 eV. That puts (+1/0) 0.36 eV below HSE06's conduction-band bottom. That study's energy at a charge of 0 isn't plain r²SCAN's, whose self-interaction tends to spread a carrier. The trapped electron's energy is taken from its orbital, as calculated in the same structure without that carrier.", "At a charge of +1, it has 6 O at 2.01 to 2.30 Å, where Bi had 5 O at 2.24 to 2.40 Å, and lies 0.3 Å off the site, and one O atom has moved 0.8 Å towards the defect's site. At a charge of 0, with one unpaired electron and 69% of the atoms' spin on one Bi, it has 6 O at 2.01 to 2.20 Å, where Bi had 5 O at 2.24 to 2.40 Å, and lies 0.3 Å off the site, and 2 O atoms have moved 0.7 to 0.9 Å towards the defect's site. At a charge of −1, it has 6 O at 1.98 to 2.36 Å, where Bi had 5 O at 2.24 to 2.40 Å, and 2 O atoms have moved 0.8 Å towards the defect's site.", "With self-interaction taken out, the study in r²SCAN traps an electron 0.36 eV from the conduction-band bottom, at a charge of 0. Methods can differ by half an eV or more on such a carrier, even on one structure.", "Where Hf has a partly filled d or f shell, its levels are less sure, since its structures and spins come from semilocal functionals, and a hybrid too can misplace such a shell. At a charge of −1 the extra electrons spread widely from each of the search's usual starting structures that settled in PBEsol, whose conduction band lies too low. So four distorted starting structures were relaxed again at a k-point where that band lies 0.42 eV higher. The lowest structure that kept those electrons localised was relaxed in r²SCAN at the usual k-point, and kept them there too.", "No starting structure put a second electron into the first one's distortion, so a state with two may lie lower than any here, which would deepen its level or add one.", "The charge 0 is stable by only 0.06 eV, which is within this method's error, so it may not be stable at all.", "The remaining notes are on the crystal's structure and ground state.", "Without spin–orbit coupling, a wide gap in r²SCAN of an oxide of Bi is typically within about 10% of the measured edge of absorption."], "on_the_method": {"known_error": "This sort of defect wasn't checked systematically, but donors' levels deeper than 0.1 eV were 0.4 eV from measured ones on average, and anion vacancies' 0.2 eV."}}, "run_times": {"this_property": ["Our DFT code, r²SCAN DFPT permittivity and Born charges with their ground state (25 atoms, 24 k-points, further k-points of its own for the field's response): 23 s on 16 vCPUs (AMD EPYC).", "Our DFT code, RPA@r²SCAN dielectric matrix at one q-point with its ground state (25 atoms, 3 k-points, 1,488 empty bands, 150 eV screening cutoff): 75 s on 16 vCPUs (AMD EPYC).", "Our DFT code, DD-RSH-CAM single point (25 atoms, 24 k-points): 2.0 min on 16 vCPUs (AMD EPYC).", "Our DFT code, DD-RSH-CAM's screened stand-in single point with band energies (25 atoms, 24 k-points, bands at 1 k-point): 3.0 min on 16 vCPUs (AMD EPYC).", "Our DFT code, r²SCAN single point (25 atoms, 24 k-points): 18 s on 4 vCPUs (AMD EPYC).", "Our DFT code, HSE06 single point with band energies (25 atoms, 24 k-points, bands at 1 k-point): 2.7 min on 16 vCPUs (AMD EPYC).", "Our DFT code, r²SCAN single point with band energies (25 atoms, 72 k-points, bands at 4 k-points): 15 s on 16 vCPUs (AMD EPYC).", "Our DFT code, r²SCAN DFPT Γ-point phonons, permittivity and Born charges with their ground state (25 atoms, 24 k-points, further k-points of its own for the field's response): 1.8 min on 16 vCPUs (AMD EPYC).", "Our DFT code, r²SCAN DFPT Γ-point phonons with their ground state (25 atoms, 120 k-points): 4.3 min on 16 vCPUs (AMD EPYC).", "pydefect, finite-size charge corrections, 23 runs: 2 to 3 s each on 4 vCPUs, summing to 53 s.", "Its runs, timed or not, include those on the perfect crystal, and the semilocal search for the defect's structures."]}}